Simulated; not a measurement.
{"formula": "Li3Al2", "space_group": "R-3m", "property": "relaxed structure and ground state", "method": {"name": "vdW-DF2", "program": "VASP 6.6.1", "in_general": "The crystal is relaxed with density functional theory in VASP, a plane-wave PAW code, using vdW-DF2, a nonlocal van der Waals functional, with spin. DFT starts from a learned potential's guess (PET-MAD or PET-OMat) where that lies near the starting structure, and from the starting structure too where the guess goes far. A few collinear magnetic orders are tried wherever a moment survives, and the relaxation keeps the starting symmetry unless such an order lowers it. All this is at 0 K, for perfectly ordered crystals, without zero-point energy, spin–orbit coupling or a Hubbard U. VASP gives the energies, forces and stresses, and our own optimiser moves the atoms and the cell, with the stress corrected for the finite cutoff."}, "values": {"volume_Å3_per_atom": 16.37, "density_g_per_cm3": 1.52, "formation_energy_eV_per_atom": -0.262, "band_gap_eV": 0.0, "magnetic_order": "none"}, "structure": {"cell": {"a": 4.484, "c": 14.105}, "sites": [["Li", "3a", 0, 0, 0], ["Li", "6c", 0, 0, 0.4021], ["Al", "6c", 0, 0, 0.1984]], "relaxed_in": "vdW-DF2", "starting_structure": "a calculated one from the Materials Project", "before_relaxation": {"space_group": "R-3m", "cell": {"a": 4.434, "c": 14.119}, "sites": [["Li", "3a", 0, 0, 0], ["Li", "6c", 0, 0, 0.4022], ["Al", "6c", 0, 0, 0.1964]]}}, "notes_on_the_results": {"notes": ["Relaxed Li₃Al₂: space group R-3m, 5 atoms in the primitive cell, 16.37 Å³ per atom, 1.52 g/cm³", "Neighbours: Li1 has 6 Li at 2.76 Å and 8 Al (2 at 2.80 and 6 at 3.21 Å). Li2 has 7 Al (3 at 2.75, 1 at 2.87 and 3 at 3.17 Å) and 7 Li (4 at 2.76 and 3 at 3.24 Å). Al has 3 Al at 2.74 Å and 11 Li at 2.75 to 3.21 Å.", "Formation energy: −0.262 eV per atom, from bcc Li (space group Im-3m) and fcc Al (space group Fm-3m).", "Magnetism: no moments survive from a start with parallel spins.", "Band gap (vdW-DF2): none, so it is a metal. The density of states at the Fermi level, averaged over about 0.1 eV, is 0.21 per eV per atom."]}, "run_times": {"this_calculation": ["VASP, vdW-DF2 single point, 2 runs (5 atoms): 18 s (675 k-points) and 19 s (4×4×4 k-mesh, spin-polarised, light settings) on 16 vCPUs (AMD EPYC).", "The learned potential PET-OMat, finite-difference Hessian to precondition DFT's relaxation, 2 runs (5 atoms): 10 s each on 4 vCPUs (AMD EPYC).", "VASP, vdW-DF2 relaxation, 2 runs (5 atoms): 43 s (675 k-points, 3 steps) and 54 s (245 k-points, 4 steps) on 16 vCPUs (AMD EPYC).", "VASP, vdW-DF2 single point with band energies (5 atoms, 675 k-points, bands at 165 k-points): 36 s on 16 vCPUs (AMD EPYC).", "Together these used 47 vCPU-minutes."]}}